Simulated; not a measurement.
{"formula": "MgV2Ir3", "space_group": "P4/mmm", "property": "magnetocrystalline anisotropy and orbital moments", "method": {"name": "r²SCAN with spin–orbit coupling, in the projected form, by second variation, summed by tetrahedra", "program": "dft", "known_error": "On 20 ferromagnetic metals in our tests, given their measured structures and orders, it had the measured easy direction for 16 and the anisotropy constant within a factor of two for 10, but another order can reverse its sign. r²SCAN has no unique form for spins that can tilt. On 60 random magnets with small cells, in the DFT code but with smearing, older PAW data and coarser k-meshes, the spin–orbit part in its multicollinear form, which we trust less, differed from the projected form's by a median of 21%, and had the other sign for 6. In the projected form, second variation came within 10% of self-consistent runs for 56 of the 58 of those that had both."}, "notes": ["With so heavy an element, second variation can be a third off a self-consistent result.", "The anisotropy is for 0 K, and includes the dipolar energy. We haven't tested the orbital moments against measurements.", "An element's sites are numbered as they come in the structure.", "The remaining notes are on the crystal's structure and ground state.", "r²SCAN can give a metal moments that are too large, or that the real one lacks, and can choose the wrong order."], "values": {"anisotropy_constant_MJ_per_m3": 1.55, "anisotropy_energy_meV_per_magnetic_atom": 0.41, "easy_axis": "c", "direction_is_clear_of_the_k_point_error": true, "orbital_moments_μB": {"spins along c": {"V": 0.059, "Ir1": 0.009, "Ir2": 0.011}, "spins along a": {"V": 0.019, "Ir1": 0.03, "Ir2": 0.017}}}, "structure": {"cell": {"a": 2.839, "c": 10.571}, "sites": [["Mg", "1a", 0, 0, 0], ["V", "2g", 0, 0, 0.3314], ["Ir", "1d", 0.5, 0.5, 0.5], ["Ir", "2h", 0.5, 0.5, 0.181]], "relaxed_in": "r²SCAN", "starting_structure": "a calculated one from the Alexandria database"}, "ground_state": {"method": "r²SCAN", "program": "dft", "energy_above_hull_meV_per_atom": 22, "magnetic_order": "antiferromagnetic"}, "notes_on_the_results": {"notes": ["In the calculated order, spins are parallel out to 6.70 Å, and opposed in all of the V–V pairs at 7.01 Å and in none at 7.28 Å. The real crystal's pattern can be another.", "Spin–orbit coupling is added to the collinear state by second variation. In r²SCAN the spin moments within atomic spheres are V ±0.80, Ir1 ±0.05, Ir2 ±0.04 μB.", "The easy axis is c. Spins at right angles to it, along a, cost 0.41 meV per magnetic atom more, so K = 1.55 MJ/m³, to within about 0.15 from the k-points and how they are summed.", "In meV per magnetic atom, the energy along a less that along c is made of +0.41 from spin–orbit coupling in second variation with smearing, +0.02 from removing the smearing and −0.01 from the dipolar fields between the atoms (without a sample's shape). Half the change in each element's spin–orbit energy is Mg +0.00, V −0.07, Ir +0.57. That splits what two elements cause together equally between them, and would add up to the first part if second order were exact.", "Orbital moments are means over a site's atoms, projected on orthogonalised (Löwdin) atomic orbitals, in second variation, and positive where parallel to the atom's spin.", "The dipolar part is summed over the spin density of the run without spin–orbit coupling. It leaves out each atom's field on itself, taking an atom to be all the points that lie nearest to it.", "In its projected form, r²SCAN sees the spin density only along the direction that is being tested, so a tilt of the spins away from that direction has no exchange field.", "The finest k-mesh has 6,534 points. The directions' energies are summed on it by tetrahedra, which have no smearing but converge more slowly with the k-mesh. The density, the spin and orbital moments and the elements' shares have a Gaussian smearing of 0.1 eV. The PAW data and the cutoff, of 627 eV, are the defaults of the DFT code."]}, "run_times": {"this_property": ["r²SCAN single point (12 atoms, 242 k-points, spin-polarised): 27 s on 4 vCPUs (Intel Xeon).", "NumPy and SciPy, dipolar sum over the spin density: 4 s on 4 vCPUs (Intel Xeon).", "r²SCAN single point with force-theorem magnetic anisotropy, continued from the converged state, 3 runs (12 atoms, 242 k-points, spin-polarised): from 81 s to 9.4 min (6,534-point k-mesh for the non-self-consistent bands) on 4 vCPUs (Intel Xeon), summing to 15 min.", "Together these used 64 vCPU-minutes."]}}